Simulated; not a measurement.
{"formula": "Bi2CdGeO6", "space_group": "Pbcn", "property": "effective masses", "method": {"name": "r²SCAN without spin–orbit coupling or phonons, as the bare bands' conductivity masses, averaged over each edge's carriers at 300 K", "program": "The DFT code and BoltzTraP2 26.3.1", "known_error": "Without spin–orbit coupling, masses in compounds of Tl, Pb, Bi, Po or At can be far off, and in our tests on two lead chalcogenides were about four times the measured ones or more."}, "notes": ["A carrier's mass is the harmonic mean over directions.", "The distance to the next band is the least at one k-point, among the states within 0.1 eV of the edge.", "Spin–orbit coupling on its heavy atoms can change the masses markedly.", "The remaining notes are on the crystal's structure and ground state.", "The gap of an oxide of Zn, Cd, In or tetravalent Sn in r²SCAN is often half the real one.", "With spin–orbit coupling a gap in r²SCAN is usually too narrow, so it needn't be nearer the real one than the gap without."], "caution": "The crystal's structure or ground state is in some doubt; see the notes after the results.", "values": {"electron_mass_mₑ": 0.4, "electron_masses_by_direction_mₑ": {"along c": 0.35, "along b": 0.41, "along a": 0.43}, "electron_density_of_states_mass_mₑ": 0.39, "effective_density_of_conduction_states_at_300_K_per_cm3": 6.1e+18, "conduction_bottom_at": "Γ", "distance_to_the_next_conduction_band_eV": 1.1, "hole_mass_mₑ": 2.8, "hole_masses_by_direction_mₑ": {"along c": 1.3, "along b": 6.4, "along a": 6.5}, "hole_density_of_states_mass_mₑ": 3.7, "effective_density_of_valence_states_at_300_K_per_cm3": 1.8e+20, "valence_top_at": "Γ", "distance_to_the_next_valence_band_eV": 0.0}, "structure": {"cell": {"a": 10.507, "b": 10.136, "c": 5.629}, "sites": [["Bi", "8d", 0.2416, 0.1094, 0.2113], ["Cd", "4c", 0, 0.3887, 0.25], ["Ge", "4c", 0, 0.8481, 0.25], ["O", "8d", 0.0732, 0.2492, 0.5314], ["O", "8d", 0.1227, 0.0529, 0.8699], ["O", "8d", 0.1474, 0.4713, 0.0094]], "relaxed_in": "r²SCAN", "starting_structure": "a calculated one from the Materials Project"}, "ground_state": {"method": "r²SCAN", "program": "dft", "energy_above_hull_meV_per_atom": 0, "magnetic_order": "none"}, "notes_on_the_results": {"notes": ["The remaining notes are on the crystal's structure and ground state.", "The ground state's band edges weren't searched for again with spin–orbit coupling, so its gap with that may be too wide."]}, "run_times": {"this_property": ["r²SCAN single point with band energies, 6 runs (40 atoms, 16 k-points): from 13 s (bands at 24 k-points) to 2.8 min (bands at 320 k-points) on 16 vCPUs (AMD EPYC), summing to 8.8 min.", "BoltzTraP2, band interpolation and Boltzmann transport (40 atoms, 7 bands, 469 irreducible k-points): 7 s on 4 vCPUs (Intel Xeon).", "Together these used 2.4 vCPU-hours."]}}